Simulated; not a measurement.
{"formula": "BaAlBrCl4", "space_group": "C2/m", "property": "spin–orbit splittings at the band edges", "method": {"name": "r²SCAN with spin–orbit coupling", "program": "dft", "known_error": "In our tests on 11 semiconductors with no atom heavier than tellurium, r²SCAN's split-off energies were typically 5% under the measured ones (in Carrier and Wei, arXiv:cond-mat/0403409), while its gaps are usually too narrow, and its spin splittings have had only one test against measurement (Sakano et al., arXiv:1205.3005)."}, "notes": ["The bands, and so the gap, were made self-consistent with spin–orbit coupling, with no atom moved.", "The crystal has an inversion, which with time reversal keeps every level twofold, so no band's spins are split.", "The remaining notes are on the crystal's structure and ground state.", "The gap of a halide in r²SCAN+rVV10 is typically 25 to 35% too narrow, by our tests."], "structure": {"cell": {"a": 12.001, "b": 9.655, "c": 8.596, "beta": 104}, "sites": [["Ba", "4i", 0.199, 0, 0.1249], ["Al", "4i", 0.3625, 0, 0.7386], ["Br", "4i", 0.0368, 0, 0.7859], ["Cl", "4i", 0.24, 0, 0.5147], ["Cl", "4i", 0.4665, 0, 0.2913], ["Cl", "8j", 0.1609, 0.3266, 0.1116]], "relaxed_in": "r²SCAN+rVV10", "starting_structure": "a calculated one from the Alexandria database"}, "values": {"r²SCAN_gap_without_the_coupling_eV": 4.85, "r²SCAN_gap_with_the_coupling_eV": 4.77, "valence_top_at": "Γ", "conduction_bottom_at": "Γ", "valence_spin_splitting_meV": 0, "valence_spin_splitting_coefficient_α_eV_Å": 0, "conduction_spin_splitting_meV": 0, "conduction_spin_splitting_coefficient_α_eV_Å": 0}, "ground_state": {"method": "r²SCAN+rVV10", "program": "dft", "energy_above_hull_meV_per_atom": 93, "magnetic_order": "none"}, "notes_on_the_results": {"notes": ["Without the coupling, neither edge is a threefold level that lies clear of the other bands, so no split-off energy is given."]}, "run_times": {"this_property": ["r²SCAN single point (14 atoms, 18 k-points): 8 s on 4 vCPUs (Intel Xeon).", "r²SCAN single point (14 atoms, 84 k-points): 6 s on 16 vCPUs (Intel Xeon).", "r²SCAN single point with band energies (14 atoms, 18 k-points, bands at 80 k-points): 10 s on 16 vCPUs (Intel Xeon).", "r²SCAN single point with band energies (14 atoms, 18 k-points, bands at 5 k-points): 10 s on 4 vCPUs (Intel Xeon).", "r²SCAN+SOC single point with band energies (14 atoms, 18 k-points, with a search for the band edges over many further k-points): 21 s on 16 vCPUs (Intel Xeon).", "Together these used 11 vCPU-minutes."]}}